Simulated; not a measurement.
{"formula": "KBaPS4", "space_group": "Pnma", "property": "phonon spectrum", "method": {"name": "harmonic phonons by finite displacements in r²SCAN+rVV10", "program": "The DFT code for the forces and phonopy 4.13 for the interpolation, with our own scripts for the force constants and sums", "known_error": "In our tests of r²SCAN on insulators without moments, the highest optical frequency at Γ, without any longitudinal shift, was typically 1.3% from the measured one (91 crystals) and the entropy at 298 K 1.2% (62), with nine in ten within about 6 and 4%, but one soft polar mode was 30% too low."}, "notes": ["The force constants are from frozen waves at 8 distinct wavevectors, on a superlattice that is at least 13 Å across.", "The LO–TO splitting is from Born charges and ε∞ found by perturbation theory with r²SCAN.", "The optical frequencies at Γ are without the shift of the longitudinal modes.", "The sums over the modes are given whether or not the crystal survives to each temperature, and leave out anharmonicity and thermal expansion.", "An instability between the calculated wavevectors could be missed, as could a weak one to a uniform strain.", "The Debye temperature is that of a Debye spectrum with the same mean frequency, and can lie far from the usual one, which rests on the sound waves.", "The dispersion's lines are in the reciprocal axes of the conventional cell, and run from Γ up to the wave that doubles the primitive cell. A point with * is interpolated, which is least sure for the lowest branches, and can make a real mode imaginary. At ζ = 0 the longitudinal modes have their shift for that direction.", "Wavevectors q are in the reciprocal axes of the conventional cell.", "The remaining notes are on the crystal's structure and ground state.", "The gap in r²SCAN+rVV10 is typically 20 to 30% too narrow, by our tests."], "values": {"has_imaginary_modes": false, "highest_frequency_cm-1": 590, "optical_frequencies_at_gamma_cm-1": [36, 37, 44, 46, 49, 49, 52, 57, 57, 58, 65, 68, 70, 73, 78, 80, 81, 81, 83, 84, 86, 88, 94, 100, 100, 102, 104, 108, 108, 109, 112, 113, 114, 127, 127, 131, 131, 133, 134, 139, 144, 149, 151, 155, 156, 204, 206, 209, 212, 221, 222, 222, 227, 256, 257, 257, 258, 261, 262, 264, 266, 287, 288, 295, 298, 422, 423, 424, 425, 547, 551, 554, 555, 555, 556, 557, 558, 560, 562, 570, 585], "highest_longitudinal_frequency_at_gamma_cm-1": 590, "frequencies_at_zone_boundary_cm-1": {"q = (1/2, 0, 0)": [21, 21, 26, 26, 40, 40, 45, 45, 49, 49, 58, 58, 64, 64, 65, 65, 79, 79, 80, 80, 83, 83, 85, 85, 87, 87, 97, 97, 106, 106, 107, 107, 112, 112, 119, 119, 128, 128, 133, 133, 137, 137, 138, 138, 151, 151, 163, 163, 205, 205, 211, 211, 221, 221, 226, 226, 257, 257, 258, 258, 261, 261, 266, 266, 288, 288, 297, 297, 423, 423, 425, 425, 548, 548, 554, 554, 557, 557, 558, 558, 559, 559, 588, 588], "q = (1/2, 0, 1/2)": [24, 24, 34, 34, 40, 40, 48, 48, 51, 51, 57, 57, 59, 59, 70, 70, 80, 80, 81, 81, 82, 82, 83, 83, 91, 91, 95, 95, 100, 100, 105, 105, 111, 111, 117, 117, 128, 128, 136, 136, 137, 137, 143, 143, 152, 152, 158, 158, 207, 207, 209, 209, 221, 221, 224, 224, 257, 257, 258, 258, 262, 262, 264, 264, 292, 292, 294, 294, 423, 423, 424, 424, 547, 547, 550, 550, 555, 555, 557, 557, 570, 570, 585, 585], "q = (0, 0, 1/2)": [34, 34, 35, 35, 42, 42, 48, 48, 49, 49, 56, 56, 59, 59, 65, 65, 71, 71, 82, 82, 83, 83, 84, 84, 91, 91, 100, 100, 100, 100, 105, 105, 110, 110, 123, 123, 129, 129, 135, 135, 136, 136, 138, 138, 150, 150, 163, 163, 207, 207, 209, 209, 221, 221, 224, 224, 257, 257, 258, 258, 262, 262, 264, 264, 292, 292, 295, 295, 423, 423, 424, 424, 548, 548, 554, 554, 555, 555, 558, 558, 569, 569, 583, 583], "q = (0, 1/2, 0)": [38, 38, 46, 46, 52, 52, 57, 57, 61, 61, 67, 67, 73, 73, 73, 73, 80, 80, 81, 81, 87, 87, 92, 92, 98, 98, 101, 101, 105, 105, 110, 110, 113, 113, 119, 119, 129, 129, 131, 131, 144, 144, 149, 149, 151, 151, 152, 152, 213, 213, 214, 214, 217, 217, 218, 218, 256, 256, 257, 257, 267, 267, 268, 268, 286, 286, 288, 288, 420, 420, 421, 421, 544, 544, 552, 552, 553, 553, 554, 554, 577, 577, 580, 580], "q = (0, 1/2, 1/2)": [41, 41, 47, 47, 47, 47, 52, 52, 58, 58, 71, 71, 72, 72, 76, 76, 81, 81, 86, 86, 87, 87, 87, 87, 102, 102, 104, 104, 106, 106, 108, 108, 114, 114, 117, 117, 125, 125, 134, 134, 146, 146, 148, 148, 150, 150, 150, 150, 210, 210, 216, 216, 217, 217, 219, 219, 256, 256, 256, 256, 267, 267, 268, 268, 286, 286, 288, 288, 420, 420, 421, 421, 545, 545, 546, 546, 552, 552, 556, 556, 578, 578, 580, 580], "q = (1/2, 1/2, 0)": [46, 46, 46, 46, 56, 56, 56, 56, 62, 62, 62, 62, 70, 70, 70, 70, 83, 83, 83, 83, 88, 88, 88, 88, 100, 100, 100, 100, 106, 106, 106, 106, 114, 114, 114, 114, 133, 133, 133, 133, 147, 147, 147, 147, 152, 152, 152, 152, 213, 213, 213, 213, 218, 218, 218, 218, 256, 256, 256, 256, 268, 268, 268, 268, 287, 287, 287, 287, 421, 421, 421, 421, 548, 548, 548, 548, 553, 553, 553, 553, 579, 579, 579, 579], "q = (1/2, 1/2, 1/2)": [47, 47, 47, 47, 53, 53, 53, 53, 60, 60, 60, 60, 73, 73, 73, 73, 82, 82, 82, 82, 88, 88, 88, 88, 102, 102, 102, 102, 108, 108, 108, 108, 113, 113, 113, 113, 131, 131, 131, 131, 147, 147, 147, 147, 150, 150, 150, 150, 212, 212, 212, 212, 219, 219, 219, 219, 256, 256, 256, 256, 267, 267, 267, 267, 287, 287, 287, 287, 421, 421, 421, 421, 547, 547, 547, 547, 552, 552, 552, 552, 579, 579, 579, 579]}, "dispersion_cm-1": {"(ζ, 0, 0)": {"ζ = 0": [0, 0, 0, 36, 37, 44, 46, 49, 49, 52, 57, 58, 63, 65, 68, 70, 73, 78, 80, 81, 81, 83, 84, 86, 88, 94, 100, 101, 102, 104, 108, 108, 109, 113, 114, 120, 127, 127, 131, 133, 134, 139, 140, 145, 149, 155, 156, 164, 204, 206, 209, 212, 221, 222, 225, 227, 256, 257, 257, 258, 261, 262, 264, 268, 287, 288, 298, 298, 422, 424, 424, 425, 547, 551, 554, 555, 555, 557, 557, 559, 560, 562, 585, 590], "ζ = 1/4*": [11, 14, 20, 31, 35, 44, 46, 49, 49, 51, 57, 60, 62, 63, 68, 69, 72, 78, 80, 81, 83, 84, 84, 85, 87, 95, 95, 100, 103, 105, 108, 109, 110, 111, 117, 119, 127, 130, 131, 133, 135, 138, 140, 140, 149, 154, 158, 164, 204, 205, 210, 212, 221, 221, 225, 227, 256, 257, 258, 258, 261, 261, 264, 267, 287, 288, 297, 297, 422, 423, 424, 425, 547, 550, 554, 555, 556, 557, 558, 558, 560, 561, 586, 589], "ζ = 1/2": [21, 21, 26, 26, 40, 40, 45, 45, 49, 49, 58, 58, 64, 64, 65, 65, 79, 79, 80, 80, 83, 83, 85, 85, 87, 87, 97, 97, 106, 106, 107, 107, 112, 112, 119, 119, 128, 128, 133, 133, 137, 137, 138, 138, 151, 151, 163, 163, 205, 205, 211, 211, 221, 221, 226, 226, 257, 257, 258, 258, 261, 261, 266, 266, 288, 288, 297, 297, 423, 423, 425, 425, 548, 548, 554, 554, 557, 557, 558, 558, 559, 559, 588, 588]}, "(0, ζ, 0)": {"ζ = 0": [0, 0, 0, 36, 37, 44, 46, 49, 49, 52, 57, 57, 58, 65, 68, 70, 73, 80, 81, 81, 83, 84, 84, 86, 88, 100, 100, 102, 104, 108, 108, 109, 110, 112, 113, 114, 127, 131, 131, 133, 134, 139, 143, 145, 149, 151, 155, 156, 204, 206, 211, 212, 221, 222, 222, 227, 256, 257, 257, 261, 262, 262, 264, 266, 287, 288, 295, 298, 422, 423, 424, 425, 547, 551, 554, 555, 555, 556, 559, 560, 562, 570, 584, 585], "ζ = 1/4*": [18, 29, 42, 47, 49, 50, 50, 51, 56, 59, 61, 64, 66, 68, 73, 75, 75, 76, 79, 80, 86, 86, 86, 89, 94, 98, 101, 103, 104, 106, 107, 109, 111, 113, 115, 117, 123, 131, 133, 136, 139, 141, 146, 146, 149, 151, 152, 153, 209, 209, 213, 213, 219, 220, 220, 223, 259, 259, 260, 261, 262, 262, 263, 266, 286, 287, 291, 294, 421, 422, 422, 423, 544, 550, 550, 552, 555, 556, 558, 559, 568, 573, 579, 584], "ζ = 1/2": [38, 38, 46, 46, 52, 52, 57, 57, 61, 61, 67, 67, 73, 73, 73, 73, 80, 80, 81, 81, 87, 87, 92, 92, 98, 98, 101, 101, 105, 105, 110, 110, 113, 113, 119, 119, 129, 129, 131, 131, 144, 144, 149, 149, 151, 151, 152, 152, 213, 213, 214, 214, 217, 217, 218, 218, 256, 256, 257, 257, 267, 267, 268, 268, 286, 286, 288, 288, 420, 420, 421, 421, 544, 544, 552, 552, 553, 553, 554, 554, 577, 577, 580, 580]}, "(0, 0, ζ)": {"ζ = 0": [0, 0, 0, 36, 37, 44, 46, 49, 49, 52, 57, 57, 59, 65, 68, 70, 73, 78, 80, 81, 81, 83, 84, 86, 88, 94, 100, 101, 102, 104, 108, 108, 109, 112, 114, 127, 127, 127, 131, 131, 133, 134, 139, 146, 151, 155, 156, 169, 204, 206, 209, 212, 221, 222, 222, 228, 256, 257, 257, 258, 261, 262, 264, 266, 287, 292, 295, 298, 422, 423, 424, 425, 547, 551, 554, 555, 556, 557, 557, 559, 560, 570, 581, 585], "ζ = 1/4*": [17, 19, 30, 38, 42, 42, 46, 49, 51, 51, 52, 53, 59, 62, 67, 68, 77, 79, 79, 81, 83, 84, 86, 87, 87, 89, 96, 98, 101, 104, 106, 107, 110, 111, 118, 126, 127, 129, 130, 134, 135, 135, 138, 143, 150, 154, 158, 167, 205, 207, 208, 212, 221, 222, 223, 226, 256, 257, 258, 258, 261, 263, 263, 266, 289, 293, 294, 297, 422, 424, 424, 425, 547, 550, 553, 554, 556, 556, 556, 559, 565, 570, 581, 585], "ζ = 1/2": [34, 34, 35, 35, 42, 42, 48, 48, 49, 49, 56, 56, 59, 59, 65, 65, 71, 71, 82, 82, 83, 83, 84, 84, 91, 91, 100, 100, 100, 100, 105, 105, 110, 110, 123, 123, 129, 129, 135, 135, 136, 136, 138, 138, 150, 150, 163, 163, 207, 207, 209, 209, 221, 221, 224, 224, 257, 257, 258, 258, 262, 262, 264, 264, 292, 292, 295, 295, 423, 423, 424, 424, 548, 548, 554, 554, 555, 555, 558, 558, 569, 569, 583, 583]}}, "density_of_states": {"bin_width_cm-1": 40, "percent_of_modes": [3, 18, 22, 14, 0, 10, 10, 5, 0, 0, 5, 0, 0, 9, 5]}, "mean_frequency_cm-1": 213, "mean_frequency_by_element_cm-1": {"K": 85, "Ba": 88, "P": 413, "S": 226}, "debye_temperature_of_the_mean_frequency_K": 408, "widest_gap_cm-1": 122, "branch_groups": [{"branches": 48, "range_cm-1": [0, 169], "kinetic_energy_percent": {"S": 45, "K": 25, "Ba": 24}}, {"branches": 8, "range_cm-1": [204, 228], "kinetic_energy_percent": {"S": 96}}, {"branches": 8, "range_cm-1": [255, 269], "kinetic_energy_percent": {"S": 84, "P": 16}}, {"branches": 4, "range_cm-1": [285, 298], "kinetic_energy_percent": {"S": 90}}, {"branches": 4, "range_cm-1": [420, 425], "kinetic_energy_percent": {"S": 99}}, {"branches": 12, "range_cm-1": [543, 590], "kinetic_energy_percent": {"P": 63, "S": 37}}], "zero_point_energy_meV_per_atom": 39.6, "vibrational_free_energy_meV_per_atom": {"50 K": 39, "100 K": 34, "200 K": 13, "298 K": -17, "600 K": -150, "1000 K": -385}, "vibrational_entropy_J_per_K_mol_atoms": {"50 K": 5.3, "100 K": 13.3, "200 K": 25.3, "298 K": 33.7, "600 K": 50.0, "1000 K": 62.4}, "isochoric_heat_capacity_J_per_K_mol_atoms": {"50 K": 8.5, "100 K": 14.6, "200 K": 19.9, "298 K": 22.1, "600 K": 24.1, "1000 K": 24.6}, "isochoric_specific_heat_at_298_K_J_per_g_K": 0.461, "mean_on_site_force_constant_N_per_m": {"K": 19, "Ba": 77, "P": 384, "S": 137}, "rms_displacement_along_one_axis_at_298_K_Å": {"K": 0.202, "Ba": 0.123, "P": 0.12, "S": 0.149}, "rms_displacement_along_one_axis_at_0_K_Å": {"K": 0.076, "Ba": 0.042, "P": 0.05, "S": 0.062}, "rms_displacement_by_axis_at_298_K_Å": {"K": {"a": 0.245, "b": 0.17, "c": 0.182}, "Ba": {"a": 0.124, "b": 0.127, "c": 0.117}, "P": {"a": 0.135, "b": 0.109, "c": 0.116}, "S": {"a": 0.16, "b": 0.147, "c": 0.14}}}, "structure": {"cell": {"a": 11.662, "b": 6.667, "c": 9.852}, "sites": [["K", "4c", 0.1107, 0.25, 0.1674], ["Ba", "4c", 0.1449, 0.25, 0.6133], ["P", "4c", 0.3188, 0.25, 0.8973], ["S", "4c", 0.4155, 0.25, 0.0719], ["S", "4c", 0.4157, 0.25, 0.7238], ["S", "8d", 0.2168, 0.002, 0.8927]], "relaxed_in": "r²SCAN+rVV10", "starting_structure": "a measured one from the Crystallography Open Database"}, "ground_state": {"method": "r²SCAN+rVV10", "program": "dft", "energy_above_hull_meV_per_atom": 0, "magnetic_order": "none"}, "notes_on_the_results": {"notes": ["The zone's boundary is listed only where a wave doubles the cell. The softest mode there has 42% of its kinetic energy on Ba, 38% on S and 12% on K, and moves the atoms mostly along b."]}, "run_times": {"this_property": ["r²SCAN+rVV10 single point, 110 runs: from 11 s (28 atoms, 32 k-points) to 40 s (56 atoms, 16 k-points) on 16 vCPUs, summing to 51 min.", "r²SCAN DFPT permittivity and Born charges with their ground state (28 atoms, 24 k-points, further k-points of its own for the field's response): 76 s on 16 vCPUs (AMD EPYC).", "phonopy, phonon spectrum and thermal properties from given force constants (28 atoms): 5 s on 4 vCPUs (AMD EPYC).", "phonopy, phonon density of states from given force constants (28 atoms): 2 s on 4 vCPUs (AMD EPYC).", "phonopy, phonon dispersion from given force constants (28 atoms): 2 s on 4 vCPUs (AMD EPYC).", "Together these used 14 vCPU-hours."]}}